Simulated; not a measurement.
{"formula": "Rb3ScBi2", "space_group": "Ibam", "property": "spin–orbit splittings at the band edges", "method": {"name": "r²SCAN with spin–orbit coupling", "program": "dft", "known_error": "In our tests on 11 semiconductors with no atom heavier than tellurium, r²SCAN's split-off energies were typically 5% under the measured ones (in Carrier and Wei, arXiv:cond-mat/0403409), while its gaps are usually too narrow, and its spin splittings have had only one test against measurement (Sakano et al., arXiv:1205.3005)."}, "notes": ["The bands, and so the gap, were made self-consistent with spin–orbit coupling, with no atom moved.", "The crystal has an inversion, which with time reversal keeps every level twofold, so no band's spins are split.", "The remaining notes are on the crystal's structure and ground state.", "Without spin–orbit coupling, the gap in r²SCAN+rVV10 of a compound of Pb, Bi or Po can be far wider than the real one, as it is in PbTe and Bi₂Te₃.", "With spin–orbit coupling a gap in r²SCAN+rVV10 is usually too narrow, so it needn't be nearer the real one than the gap without."], "values": {"r²SCAN_gap_without_the_coupling_eV": 0.82, "r²SCAN_gap_with_the_coupling_eV": 0.66, "valence_top_at": "Γ", "conduction_bottom_at": "Γ", "valence_spin_splitting_meV": 0, "valence_spin_splitting_coefficient_α_eV_Å": 0, "conduction_spin_splitting_meV": 0, "conduction_spin_splitting_coefficient_α_eV_Å": 0}, "structure": {"cell": {"a": 8.775, "b": 16.342, "c": 7.477}, "sites": [["Rb", "4a", 0, 0, 0.25], ["Rb", "8j", 0.2122, 0.3183, 0], ["Sc", "4b", 0.5, 0, 0.25], ["Bi", "8j", 0.1875, 0.5968, 0]], "relaxed_in": "r²SCAN+rVV10", "starting_structure": "a guess, made by putting other elements into another crystal's structure, and relaxing or resizing it with learned potentials"}, "ground_state": {"method": "r²SCAN+rVV10", "program": "dft", "energy_above_hull_meV_per_atom": 0, "magnetic_order": "none"}, "notes_on_the_results": {"notes": ["Without the coupling, neither edge is a threefold level that lies clear of the other bands, so no split-off energy is given."]}, "run_times": {"this_property": ["r²SCAN single point, 2 runs (12 atoms): 15 s (16 k-points) and 23 s (75 k-points) on 4 vCPUs (Intel Xeon).", "r²SCAN single point with band energies (12 atoms, 48 k-points, bands at 62 k-points): 19 s on 16 vCPUs (Intel Xeon).", "r²SCAN single point with band energies (12 atoms, 48 k-points, bands at 4 k-points): 23 s on 4 vCPUs (Intel Xeon).", "r²SCAN+SOC single point with band energies (12 atoms, 32 k-points, with a search for the band edges over many further k-points): 41 s on 16 vCPUs (Intel Xeon).", "Together these used 20 vCPU-minutes."]}}